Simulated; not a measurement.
{"film": "amorphous In–Ga–Zn oxide (In:Ga:Zn = 4:2:3)", "defect": "one H in an oxygen vacancy", "method": "Plane-wave PAW DFT in VASP 6.6.1, with the potentials In_d, Ga_d_GW, Zn, O and H, at 450 eV, in a periodic amorphous cell of about 72 metal atoms, made self-consistent at the one k-point (¼, ¼, ¼). Each run begins with a rough one in PBEsol, which in a charged cell gives a BRMIX warning, as it starts from neutral atoms. Every run is a single point at a structure that r²SCAN relaxed in our DFT code, in a cell that a learned potential had quenched. A defect's structure is a minimum from a search about one site. It needn't be the lowest there, nor its charge the stable one. The cell has one defect for about 100 O, and a uniform background cancels any charge. Its O are matched to the perfect film's by the least movement, which also names any vacant site, and a distance from the defect is from the nearest of that site and its H. r²SCAN and LAK are meta-GGAs, and HSE06 is a screened hybrid. A hyperfine coupling, as ESR or ENDOR sees it, is between the cell's one unpaired electron and a nucleus, with the atoms at rest, scalar relativity and no spin–orbit coupling. It has an isotropic (Fermi contact) part and a dipolar one, and its principal values include both. The core's polarisation is included for O, and left out for the metals. The nuclear g-factors are 5.586 for ¹H, −0.758 for ¹⁷O, 1.231 for ¹¹⁵In, 1.344 for ⁶⁹Ga and 0.350 for ⁶⁷Zn, from PySCF's table. An atom's spin is that within its own sphere, so the atoms' spins add up to less than one, and H's small sphere holds only about 37% of a neutral H atom's. The spread is the share of the atoms over which the spin lies, by the participation ratio of their spins' sizes. The pattern's standard deviation is that in field of all the ESR lines together, resolved splittings included, from the couplings of all the cell's In, Ga and H, taken as those isotopes, over all directions, at a g of 2 and in a much greater field. It isn't one line's width, and where one nucleus gives most of it, ESR may see separate lines. In, Ga and Zn count as bonded to O within 2.65, 2.35 and 2.5 Å, and to H within 2.45, 2.2 and 2.25, and H to O within 1.3.", "film's_making": "The film is modelled by 6 cubic, periodic and stoichiometric cells of 168 atoms, with no surface and no hydrogen of their own. A learned potential cooled each from a melt, at 10 K/ps from 1,900 to 700 K, at no pressure. 2 more of this film's cells were dropped for beginning to crystallise. r²SCAN relaxed the cells to zero pressure, though a cube keeps a shear stress of about 1 GPa, and aged them: it put a vacancy (neutral, and +2) or a proton at each O, or a hydride beside each metal atom, relaxed, undid that and relaxed again, and kept any form that was over 0.04 eV lower with no O–O or metal–metal bond. A wider search can still find lower ones. A sputtered or ALD film isn't made so, and its structure may differ.", "known_errors": "Such a form is almost never the stable one, and many sites have none. Of about 2,100, 99% lay over the mean of the two neighbouring charges in HSE06, and a neutral H atom by 1.7 to 3.2 eV. In eight small radicals in r²SCAN, each element's largest principal values were on average within 3% of those of PySCF with all electrons. In another, whose spin lies in a p orbital of O, r²SCAN's isotropic part there was 50% too large, and HSE06's 4%. At a Zn with spin in its d shell, the core's term that is left out can exceed the isotropic coupling. In six defects' cells in r²SCAN, four k-points moved the largest isotropic coupling by at most 3%, though in three the gap closed, so a larger cell, which wasn't tried, might not hold the electron so. LAK's and HSE06's values are at r²SCAN's structure, and would differ at their own. No second code has repeated a film.", "lab_check": "Against the largest principal values at ten nuclei, of interstitial Zn in ZnSe, H in CaF₂, muonium in MgO and the radicals ZnH, GaO and InO, HSE06's median miss was 5%, with eight within 30%, which passes our bars of 15% and three quarters. r²SCAN's was 5%, and LAK's 6%. But the only Ga and In among them, in GaO and InO, were 46 and 68% too small in HSE06, 30 and 44% in r²SCAN, and 10 and 12% in LAK. We found no measured coupling of a vacancy, or in a film.", "series": "Hyperfine couplings: single H atoms in oxygen vacancies in amorphous In–Ga–Zn oxide (In:Ga:Zn = 4:2:3)", "cell": {"name": "cell 6, site 86", "atoms_with_no_defect": "In32 Ga16 Zn24 O96", "side_Å": 13.03, "film's_density_g/cm³": 6.04}, "charge": "0", "hydrogen_is": "H on metal", "metals_about_the_vacant_site_in_the_perfect_film": "InGaZn", "atoms_within_4_Å_of_the_defect_or_described_below,_by_their_numbers_in_this_cell,_xyz_in_Å": "the vacant site: -0.09 -0.10 0.52; H 167: 0.00 0.00 0.00; Ga 47: 0.24 -0.77 -1.47; Zn 53: -0.97 1.54 -0.58; In 9: 0.67 0.20 2.89; O 159: 0.23 0.94 -2.46; O 85: -1.41 -0.21 3.04; O 144: -1.22 -1.61 -2.14; Zn 62: 1.71 2.25 0.86; O 137: 0.39 2.94 -0.48; O 157: -2.25 1.98 0.87; O 146: 1.57 -1.76 2.50; O 100: 2.55 0.71 2.02; O 141: -2.49 1.07 -1.61; O 123: 0.54 2.41 2.43; O 120: 2.87 -1.47 -0.18; O 126: -1.24 -3.11 1.01; O 81: 2.89 1.79 -0.59; Zn 58: -2.05 -2.17 2.50; Ga 37: 3.10 -1.14 1.64; In 25: -3.32 0.66 2.00; Zn 64: 3.41 -0.01 -1.27; O 76: -3.42 -1.26 1.43; In 19: 1.66 2.49 -2.20; Zn 61: -1.19 3.19 1.86; Zn 63: -2.76 -0.50 -2.67; In 18: 0.53 -3.65 1.94; In 5: 1.85 -1.73 -4.25; In 22: 0.78 -5.24 -4.99", "about_this_form": ["This form is a separate and much higher structure, and not the next lower charge's form with one electron fewer.", "In r²SCAN this form's highest filled level lies over the conduction edge or within 0.3 eV of it, so in a larger cell the band may take its electrons."], "electrons": "one more than O²⁻, OH⁻, H⁻ and H₂ need", "spin's_spread": {"r²SCAN": 0.029, "LAK": 0.028, "HSE06": 0.025}, "atom_with_the_most_spin_in_its_sphere": {"r²SCAN": "Ga 47", "LAK": "Ga 47", "HSE06": "Ga 47"}, "nuclei,_which_are_any_H_and_the_atoms_with_the_most_spin_or_contact_density": [{"nucleus": "¹H of atom 167", "neighbours_(and_how_many_O_each_metal_has)": "Ga at 1.68 Å (2 O), Zn at 1.91 Å (4 O); nearest O at 2.64 and 2.94 Å", "spin_in_s,_p_and_d": {"r²SCAN": "0.025 0.000 0.000", "LAK": "0.022 0.001 0.000", "HSE06": "0.023 0.000 0.000"}, "isotropic_coupling_MHz": {"r²SCAN": 98, "LAK": 88, "HSE06": 89}, "principal_values_MHz": {"r²SCAN": [94, 96, 104], "LAK": [84, 86, 94], "HSE06": [85, 87, 95]}}, {"nucleus": "⁶⁹Ga of atom 47", "neighbours": "O at 1.82 and 1.97 Å; H at 1.68 Å; nearest metal Zn at 2.76 Å", "from_the_defect_Å": 1.68, "in_the_perfect_film": "O at 1.83, 1.83, 1.87 and 1.92 Å; nearest metal Zn at 2.92 Å", "moved_from_there_Å": 2.15, "spin_in_s,_p_and_d": {"r²SCAN": "0.139 0.120 -0.001", "LAK": "0.149 0.121 -0.003", "HSE06": "0.147 0.124 0.002"}, "isotropic_coupling_MHz": {"r²SCAN": 2721, "LAK": 2984, "HSE06": 2857}, "principal_values_MHz": {"r²SCAN": [2646, 2649, 2869], "LAK": [2904, 2906, 3143], "HSE06": [2778, 2781, 3012]}}, {"nucleus": "¹⁷O of atom 144", "neighbours_(and_how_many_O_each_metal_has)": "Ga at 1.82 Å (2 O), Zn at 1.97 Å (4 O), In at 2.10 Å (5 O)", "from_the_defect_Å": 2.95, "in_the_perfect_film": "Ga at 1.83 Å (4 O), Zn at 1.98 Å (4 O), In at 2.11 Å (5 O)", "moved_from_there_Å": 0.51, "spin_in_s,_p_and_d": {"r²SCAN": "0.007 0.067 0.000", "LAK": "0.007 0.074 0.000", "HSE06": "0.007 0.067 0.000"}, "isotropic_coupling_MHz": {"r²SCAN": -59.6, "LAK": -61.6, "HSE06": -59.2}, "principal_values_MHz": {"r²SCAN": [-45.3, -46.3, -87.3], "LAK": [-47.7, -48.1, -89.2], "HSE06": [-44.4, -45.9, -87.3]}}, {"nucleus": "¹⁷O of atom 159", "neighbours_(and_how_many_O_each_metal_has)": "Ga at 1.88 Å (4 O), Ga at 1.97 Å (2 O), In at 2.12 Å (5 O), Zn at 2.31 Å (4 O)", "from_the_defect_Å": 2.64, "in_the_perfect_film": "Ga at 1.82 Å (4 O), In at 2.06 Å (5 O), Zn at 2.11 Å (5 O)", "moved_from_there_Å": 0.12, "spin_in_s,_p_and_d": {"r²SCAN": "0.004 0.045 0.000", "LAK": "0.004 0.048 0.000", "HSE06": "0.004 0.044 0.000"}, "isotropic_coupling_MHz": {"r²SCAN": -35.9, "LAK": -39.3, "HSE06": -36.8}, "principal_values_MHz": {"r²SCAN": [-26.2, -26.8, -54.6], "LAK": [-29.9, -30.2, -57.8], "HSE06": [-27.2, -27.6, -55.7]}}, {"nucleus": "¹¹⁵In of atom 5", "neighbours": "O at 2.03, 2.13, 2.15, 2.20 and 2.21 Å; nearest metal Ga at 2.96 Å", "from_the_defect_Å": 4.95, "in_the_perfect_film": "O at 2.03, 2.13, 2.14, 2.19 and 2.22 Å; nearest metal Ga at 2.96 Å", "moved_from_there_Å": 0.13, "spin_in_s,_p_and_d": {"r²SCAN": "0.006 0.006 0.004", "LAK": "0.004 0.004 0.004", "HSE06": "0.007 0.006 0.004"}, "isotropic_coupling_MHz": {"r²SCAN": 195, "LAK": 121, "HSE06": 197}, "principal_values_MHz": {"r²SCAN": [185, 186, 214], "LAK": [112, 112, 140], "HSE06": [186, 187, 219]}}, {"nucleus": "⁶⁷Zn of atom 63", "neighbours": "O at 1.91, 1.97, 1.99 and 2.00 Å; nearest metal Ga at 2.97 Å", "from_the_defect_Å": 3.87, "in_the_perfect_film": "O at 1.89, 1.98, 2.01 and 2.02 Å; nearest metal Ga at 3.03 Å", "moved_from_there_Å": 0.08, "spin_in_s,_p_and_d": {"r²SCAN": "0.004 0.004 0.002", "LAK": "0.003 0.004 0.002", "HSE06": "0.003 0.004 0.002"}, "isotropic_coupling_MHz": {"r²SCAN": 16.9, "LAK": 15.1, "HSE06": 14.3}, "principal_values_MHz": {"r²SCAN": [15.8, 16.2, 18.8], "LAK": [13.9, 14.3, 17.1], "HSE06": [13.3, 13.6, 16.0]}}, {"nucleus": "¹¹⁵In of atom 22", "neighbours": "O at 2.11, 2.12, 2.13, 2.18, 2.19 and 2.36 Å; nearest metal Zn at 3.12 Å", "from_the_defect_Å": 7.28, "in_the_perfect_film": "O at 2.11, 2.15, 2.15, 2.18, 2.22 and 2.41 Å; nearest metal Zn at 3.26 Å", "moved_from_there_Å": 0.13, "spin_in_s,_p_and_d": {"r²SCAN": "0.002 0.001 0.000", "LAK": "0.002 0.001 0.000", "HSE06": "0.002 0.001 0.000"}, "isotropic_coupling_MHz": {"r²SCAN": 62.6, "LAK": 47.0, "HSE06": 53.7}, "principal_values_MHz": {"r²SCAN": [61.4, 61.4, 65.0], "LAK": [45.7, 45.7, 49.5], "HSE06": [52.4, 52.5, 56.1]}}], "ESR_pattern's_standard_deviation_mT": {"whole": {"r²SCAN": 111.0, "LAK": 120.1, "HSE06": 116.2}, "without_the_nucleus_that_adds_most": {"r²SCAN": 22.2, "LAK": 14.3, "HSE06": 21.5}}, "run_times": ["r²SCAN single point with spin, and hyperfine couplings, in VASP (168 atoms): 3,116 s on 16 vCPUs (AMD EPYC).", "LAK single point with spin, and hyperfine couplings, in VASP (168 atoms): 2,062 s on 16 vCPUs (Intel Xeon).", "HSE06 single point with spin, and hyperfine couplings, in VASP (168 atoms): 4,523 s on 32 vCPUs (AMD EPYC)."]}